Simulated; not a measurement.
{"formula": "Ni2I3Br", "space_group": "C2/m", "property": "relaxed structure and formation energy", "method": {"name": "r²SCAN+U+rVV10 (U = 2.4 eV on Ni)", "program": "our DFT code", "known_error": "On oxides and halides with a U in our tests, it missed measured formation enthalpies by 0.03 eV per atom and volumes by 2% on average. Its competing phases and elements may have used any of our builds. Put on one zero, their energies agreed within 0.13 meV per atom in nine of ten, but about one magnetic run in fifty ended in another state."}, "notes": ["A learned potential took the relaxation's first steps, and DFT finished it. No distortion of lower symmetry was looked for, except any that an order of spins or orbitals brings, so the crystal may be unstable against one.", "The values with spin–orbit coupling rest on a further run, with no atom moved and the spins started along c. All the others leave it out. In our tests on six compounds, our DFT code and VASP differed by 0.01 eV per atom on average in the coupling's effect on the formation energy.", "The hull is built from a list of measured and predicted phases of these elements, in the same method. Most of those were relaxed by a learned potential and then loosely by DFT, which in a few left the potential's cell as it was.", "The energies of the metals with a U, and of O₂, F₂ and Cl₂, each have a shift that is fitted to measured formation enthalpies.", "A label such as Ni1 counts that element's sites, in the structure's order.", "The formation energy is relative to Ni's fitted energy, solid I₂ and solid Br₂.", "Our list of phases has no other structure of this formula, so none was compared.", "A non-collinear magnetic order, of which none was calculated, may be lower.", "Its gap is called direct or indirect in the zone of the magnetic cell, which is twice as large as the crystal's primitive cell and folds its bands.", "In our tests on five chlorides and bromides, the gap in r²SCAN with a U was up to 1.5 eV too narrow.", "With spin–orbit coupling a gap in r²SCAN+U+rVV10 is usually too narrow, so it needn't be nearer the real one than the gap without.", "r²SCAN+U+rVV10 can choose the wrong magnetic order, or give one to a crystal that really has none."], "caution": "Some of these results are doubtful; see the notes after them.", "structure": {"cell": {"a": 17.167, "b": 3.888, "c": 13.394, "beta": 129.65}, "sites": [["Ni", "4i", 0.247, 0, 0.1245], ["Ni", "4i", 0.2525, 0, 0.629], ["I", "4i", 0.1274, 0, 0.1917], ["I", "4i", 0.3681, 0, 0.5492], ["I", "4i", 0.3691, 0, 0.061], ["Br", "4i", 0.1495, 0, 0.7093]], "relaxed_in": "r²SCAN+U+rVV10 (U = 2.4 eV on Ni)", "before_relaxation": {"source": "a calculated one from the Alexandria database", "space_group": "C2/m", "cell": {"a": 18.217, "b": 3.9, "c": 13.437, "beta": 127.35}, "sites": [["Ni", "4i", 0.2426, 0, 0.1201], ["Ni", "4i", 0.2563, 0, 0.6321], ["I", "4i", 0.1359, 0, 0.1986], ["I", "4i", 0.3524, 0, 0.5363], ["I", "4i", 0.3568, 0, 0.0531], ["Br", "4i", 0.1652, 0, 0.7215]]}}, "values": {"formation_energy_eV_per_atom": -0.367, "energy_above_hull_meV_per_atom": 12, "band_gap_eV": 1.51, "gap_is_direct": false, "least_direct_gap_eV": 1.66, "density_g_per_cm3": 5.58, "volume_Å3_per_atom": 28.68, "magnetic_order": "antiferromagnetic", "kind_of_order_is_decided_in_this_method": true, "net_moment_μB_per_formula_unit": 0.0, "formation_energy_with_spin_orbit_eV_per_atom": -0.353, "band_gap_with_spin_orbit_eV": 1.4, "dimensions_of_bonding": 2, "is_polar": false, "nearest_neighbours_Å": {"Ni–Br": 2.59, "Ni–I": 2.72}, "neighbours": {"Ni1": "2 Br at 2.62 Å and 4 I (2 at 2.72 and 2 at 2.76 Å) [NiBr₂I₄ octahedron, angles 87 to 96°]", "Ni2": "1 Br at 2.59 Å and 5 I (4 at 2.73 and 1 at 2.79 Å) [NiBrI₅ octahedron]", "I1": "3 Ni (1 at 2.72 and 2 at 2.73 Å)", "I2": "3 Ni (2 at 2.73 and 1 at 2.79 Å)", "I3": "3 Ni (1 at 2.72 and 2 at 2.76 Å)", "Br": "3 Ni (1 at 2.59 and 2 at 2.62 Å)"}, "shortest_distances_of_other_pairs_Å": {"Ni–Ni": 3.83}, "lowest_mixture_of_other_formulas": [{"formula": "NiI2", "space_group": "R-3m", "share_of_atoms": 0.75, "formation_energy_eV_per_atom": -0.283, "structure_is_from": "the Materials Project"}, {"formula": "NiBr2", "space_group": "R-3m", "share_of_atoms": 0.25, "formation_energy_eV_per_atom": -0.666, "structure_is_from": "the Materials Project"}], "energy_above_that_mixture_meV_per_atom": 12}, "notes_on_the_results": {"notes": ["Through its 4 I and 2 Br, Ni1 shares edges with 6 Ni. Through its 5 I and 1 Br, Ni2 shares edges with 6 Ni.", "The strongest bonds, judged by their lengths, form layers, and the shortest contact between those is I–I at 4.08 Å.", "Occupations of the d shells' natural orbitals, out of 1 for each spin, with U = 2.4 eV on Ni: Ni1, majority 1.00 × 5 and minority 1.00, 0.99 × 2, 0.26, 0.22; Ni2, majority 1.00 × 5 and minority 0.99 × 3, 0.27, 0.22.", "Its band edges weren't searched for again with spin–orbit coupling, so its gap with that may be too wide."]}, "run_times": {"relaxation_and_ground_state": ["The learned potential PET-OMat, first guess at the structure, which DFT may not use (12 atoms): 7 s on 4 vCPUs (AMD EPYC).", "Our DFT code, r²SCAN+U+rVV10 single point, 9 runs (12 atoms, 36 k-points): from 21 s (light settings) to 53 s (spin-polarised) on 4 vCPUs (Intel Xeon), summing to 5.4 min.", "Our DFT code, r²SCAN+U+rVV10 single point, 27 runs (spin-polarised, light settings): from 8 s (24 atoms, 18 k-points) to 44 s (24 atoms, 48 k-points) on 16 vCPUs, summing to 9.3 min.", "Our DFT code, r²SCAN+U+rVV10 relaxation, 5 runs (spin-polarised): from 11 s (12 atoms, 36 k-points, 2 steps) to 1.7 min (24 atoms, 60 k-points, 4 steps) on 16 vCPUs (Intel Xeon), summing to 3.5 min.", "Our DFT code, r²SCAN+U+rVV10 single point with band energies, 4 runs (24 atoms, spin-polarised): from 32 s (15 k-points, bands at 12 k-points) to 2.3 min (60 k-points, bands at 57 k-points) on 16 vCPUs (Intel Xeon), summing to 5.8 min.", "Our DFT code, r²SCAN+U+rVV10+SOC single point with band energies (24 atoms, 15 k-points, bands at 12 k-points): 80 s on 16 vCPUs (Intel Xeon).", "Together these used 5.7 vCPU-hours."]}}